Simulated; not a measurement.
{"title": "Later ligand exchange, on hydroxylated monoclinic HfO₂(-111), with 2.3 terminal OH and 2.3 bridging OH per nm²: first HfCl₄ binds at O–H and loses Cl as HCl; and in this step the grafted group loses Cl as HCl to another O–H", "sort": "later ligand exchange", "process": "Steps of this sort occur in a precursor's half-cycle of atomic layer deposition. These molecules and this surface are one of many combinations that were calculated for comparison, and need not be a working process.", "equation": "O–H* + O–HfCl₃* → (O)₂HfCl₂* + HCl", "notation": "A star marks what is bound to the surface. The atoms before a grafted atom count the surface's hydrogens that its ligands have taken, and it may be bonded to more.", "surface": "hydroxylated monoclinic HfO₂(-111), with 2.3 terminal OH and 2.3 bridging OH per nm², carrying the product of O–H* + HfCl₄ → O–HfCl₃* + HCl. Its Hf atom is bonded to two O and one OH of the face's own", "molecules": ["HfCl₄, hafnium tetrachloride", "HCl, hydrogen chloride"], "series": [{"series": "on several surfaces: first HfCl₄ binds at X–H and loses Cl as HCl; and in this step the grafted group loses Cl as HCl to another X–H", "what_changes": "the surface", "here": "hydroxylated monoclinic HfO₂(-111), with 2.3 terminal OH and 2.3 bridging OH per nm²"}, {"series": "on hydroxylated monoclinic HfO₂(-111), with 2.3 terminal OH and 2.3 bridging OH per nm²: first MCl₄ binds at O–H and loses Cl as HCl; and in this step the grafted group loses Cl as HCl to another O–H", "what_changes": "the central atom M", "here": "Hf"}, {"series": "on hydroxylated monoclinic HfO₂(-111), with 2.3 terminal OH and 2.3 bridging OH per nm²: first HfL₄ binds at O–H and loses L as HL; and in this step the grafted group loses L as HL to another O–H", "what_changes": "the ligand L", "here": "Cl"}, {"series": "on hydroxylated monoclinic HfO₂(-111), with 2.3 terminal OH and 2.3 bridging OH per nm²: HfCl₄ loses one Cl after another, the first as it arrives from the gas", "what_changes": "the number of ligands already lost", "here": 1}], "method": {"slab": "The slab was cut from the bulk crystal, with 3 trilayers, of which the lowest is held. Water was split on it, at places that were sought with the learned potential PET-MAD and ranked in r²SCAN+rVV10. Its back has the same ending, which is held too. The cell has r²SCAN+rVV10's own lattice constants. A terminal OH can lean over to bridge two Hf at almost no change of energy, so an adsorbate can move it. On the like face of ZrO₂ every OH is bridging. For this record DFT relaxed all but the 45 held atoms of the slab's 129 (Hf₃₇H₁₁O₇₈Cl₃), in a periodic cell of 11.87 by 12.09 Å at 114° (1.31 nm²) that is 25 Å high.", "dft": "Plane-wave PAW DFT in our DFT code, with a cutoff of 540 eV (around which the plane waves fade out), the Γ point alone, Gaussian smearing of 0.01 eV and a dipole correction. Each gas is one molecule in a box, at the same cutoff. Structures were converged on r²SCAN+rVV10's own forces, to 0.03 eV/Å unless a doubt says otherwise, by our optimiser, in which a learned potential only chooses the next point. Each energy is then a single point with a search for lower electronic states, magnetic ones included. The values in HSE06-D3(BJ), rev-vdW-DF2, RPBE and ωB97M-V are such single points on r²SCAN+rVV10's structures, and not those methods' own minima or saddles. RPBE has no dispersion term, so can put a state that dispersion binds, as it does a large adsorbed molecule, far too high.", "search": "Paths were searched with the potential PET-MAD (PET-MAD-S 1.6, learned from r²SCAN without spin), with D3(BJ) added. From 12 choices of reacting atoms it relaxed 213 poses with the bonds half made, tried to climb from 30 of them to saddles, and drove the bonds from 20 other starts, and found 21 paths, repeats included. The choices were of these sorts: at an OH bonded to two Hf, with that group's own hydrogen; with the proton of an OH bonded to one Hf, the Hf keeping the bonds that it has; with the proton of an OH bonded to two Hf, the Hf keeping the bonds that it has. A second learned potential made 152 further searches for saddles. 6 of the lowest paths were then tried in DFT. The record gives one that runs downhill from the gas if there is one, and otherwise the lowest, preferring those without side reactions. Each saddle has a negative curvature in DFT, and was followed down on both sides. A lower path, or another reaction altogether, may exist.", "zero_point_terms": "They are harmonic, from the vibrations of 10 atoms at and around the reacting bonds, with all the others held. Each is for r²SCAN+rVV10's own states, and needn't suit a method whose value is between others.", "warnings": "The optimiser's points go through the program's interface for dynamics, which can warn of a trajectory's energy whenever the search jumps to an unrelated structure. A real change of electronic state at a given structure shows against its single point, and is then listed as a doubt."}, "known_errors": ["This sort of step missed our check against measurements. Against 4 measured apparent activation energies, of silanes with silica's OH and of water with Al–CH₃, with zero-point terms added, r²SCAN+rVV10 was off by 0.27 eV on average (31% of their mean size), and too low in 2. On the same structures the error was 0.26 eV (30%) in HSE06-D3(BJ), 0.28 eV (33%) in rev-vdW-DF2, 0.48 eV (56%) in RPBE. Of 5 differences over 0.3 eV between those cases, r²SCAN+rVV10 had the right sign in 3, and was off by 0.45 eV (55%) on average. One reference was measured in supercritical CO₂, and one is our slope through two measured rates. No barrier of a metal precursor, or on a nitride, was checked. As a rough test of energies, one molecule's ligand exchanges in r²SCAN+rVV10 released this share of a whole cycle's measured heat, which includes the film's condensation: 72% for Al₂O₃.", "In 97 random steps of this kind, searched with one potential, a second search with twice the tries found a path more than 0.1 eV lower, or one with no barrier, in 16, where barriers averaged 0.9 eV. Three slower ones hadn't ended, and neither search can find a mechanism that wasn't among its routes.", "On our structures, mostly of non-metals, VASP's single points repeated 133 of r²SCAN+rVV10's barriers to 0.008 eV on average (1% of their mean size), and 159 reaction energies to 0.012 eV (1%). A finer k-mesh moved such values by under 0.01 eV on average (under 1%), and by 0.17 eV at most.", "Energies are electronic ones, extrapolated to no smearing, with no zero-point, thermal or entropy terms and no spin–orbit coupling. They hold for this slab and coverage, and the slab's size wasn't varied for this case."], "reacting_bonds": {"site_and_mechanism": "at an OH bonded to two Hf, with that group's own hydrogen", "bonds_to_form": ["H124–Cl127"], "bonds_to_break": ["O121–H124"], "bonds_free_to_break_or_stay": ["Hf102–Cl127", "Hf126–Cl127"]}, "outcome": "One saddle was found on the path. The path's largest rise is from the surface before the step to the products apart.", "values": [{"quantity": "barrier", "definition": "The energy of the saddle less that of the surface before the step.", "eV": {"r²SCAN+rVV10": 1.55, "HSE06-D3(BJ)": 1.62, "rev-vdW-DF2": 1.4, "RPBE": 1.27, "ωB97M-V": 1.66}, "agreement": "The slab's 4 methods with dispersion span 0.26 eV, or 17% of r²SCAN+rVV10's value.", "zero_point_term_to_add_eV": {"r²SCAN+rVV10": -0.12}}, {"quantity": "reverse barrier", "definition": "The energy of the saddle less that of the path's end.", "eV": {"r²SCAN+rVV10": 0.02, "HSE06-D3(BJ)": 0.02, "rev-vdW-DF2": 0.02, "RPBE": 0.01, "ωB97M-V": 0.03}, "agreement": "The slab's 4 methods with dispersion span 0.01 eV.", "zero_point_term_to_add_eV": {"r²SCAN+rVV10": -0.02}}, {"quantity": "largest rise", "definition": "Each method's own largest rise from one state to a later one, between the reactants and the products, among the states that it calculated. In r²SCAN+rVV10 it's from the surface before the step to the products apart.", "eV": {"r²SCAN+rVV10": 2.13, "HSE06-D3(BJ)": 2.14, "rev-vdW-DF2": 1.78, "RPBE": 1.27, "ωB97M-V": 2.19}, "agreement": "The slab's 4 methods with dispersion span 0.41 eV, or 19% of r²SCAN+rVV10's value.", "zero_point_term_to_add_eV": {"r²SCAN+rVV10": -0.15}}, {"quantity": "reaction energy", "definition": "The energy of the products apart less that of the surface before the step. It's negative where the step releases energy. The surface after was relaxed from this path's end, and may not be in its lowest form.", "eV": {"r²SCAN+rVV10": 2.13, "HSE06-D3(BJ)": 2.14, "rev-vdW-DF2": 1.78, "RPBE": 0.88, "ωB97M-V": 2.19}, "agreement": "The slab's 4 methods with dispersion agree on the sign, and span 0.41 eV, or 19% of r²SCAN+rVV10's value. RPBE, without dispersion, has the same sign as r²SCAN+rVV10.", "zero_point_term_to_add_eV": {"r²SCAN+rVV10": -0.15}}, {"quantity": "reaction energy to the lowest product found", "definition": "The same equation's energy, to the lowest product found, which DFT relaxed from a like state that this or another case had reached on the same face. This case's series take this value. In it Hf102 is bonded to O81, O104, O114, O96, O110 and O90; O121 is bonded to Hf126 and Hf98; Hf126 is bonded to O121, O116, O113, Cl129 and Cl128. It's the lower of the two in r²SCAN+rVV10, but in RPBE the product of the plain reaction energy lies lower.", "eV": {"r²SCAN+rVV10": 1.91, "HSE06-D3(BJ)": 1.95, "rev-vdW-DF2": 1.64, "RPBE": 0.96, "ωB97M-V": 1.95}, "agreement": "The slab's 4 methods with dispersion agree on the sign, and span 0.31 eV, or 16% of r²SCAN+rVV10's value. RPBE, without dispersion, has the same sign as r²SCAN+rVV10."}, {"quantity": "reaction energy before anything leaves", "definition": "The energy of the path's end less that of the surface before the step.", "eV": {"r²SCAN+rVV10": 1.53, "HSE06-D3(BJ)": 1.6, "rev-vdW-DF2": 1.38, "RPBE": 1.26, "ωB97M-V": 1.62}, "agreement": "The slab's 4 methods with dispersion agree on the sign, and span 0.24 eV, or 16% of r²SCAN+rVV10's value. RPBE, without dispersion, has the same sign as r²SCAN+rVV10.", "zero_point_term_to_add_eV": {"r²SCAN+rVV10": -0.1}}, {"quantity": "desorption energy of what leaves", "definition": "The energy of the products apart less that of the path's end. It includes the surface's relaxation afterwards, and no barrier to it was searched for.", "eV": {"r²SCAN+rVV10": 0.6, "HSE06-D3(BJ)": 0.54, "rev-vdW-DF2": 0.4, "RPBE": -0.38, "ωB97M-V": 0.57}, "agreement": "The slab's 4 methods with dispersion agree on the sign, and span 0.20 eV, or 33% of r²SCAN+rVV10's value. RPBE, without dispersion, has the opposite sign to r²SCAN+rVV10.", "zero_point_term_to_add_eV": {"r²SCAN+rVV10": -0.05}}], "rate_constants": {"about": "log₁₀ of rates in s⁻¹ over one saddle at one site, by harmonic transition-state theory. Each takes its method's energies, and r²SCAN+rVV10's quantum vibrations of the atoms that the zero-point terms cover, with those under 50 cm⁻¹ raised to that. The spread is that of the methods with dispersion. It isn't the whole error, since tunnelling, other paths, anharmonic motion and the other atoms' entropy are left out. None is given where a barrier is too low for the theory, or from a molecule that the method binds by under 3kT. They haven't been checked against measurements, and aren't rates of growth or etching.", "tables": [{"of": "From the surface before the step over the saddle. The products lie above this saddle, so the whole step can be far slower.", "rates": [{"celsius": 100, "log10_per_second": {"r²SCAN+rVV10": -6.1, "HSE06-D3(BJ)": -7.0, "rev-vdW-DF2": -4.0, "RPBE": -2.3, "ωB97M-V": -7.5}, "spread_in_decades": 3.5}, {"celsius": 200, "log10_per_second": {"r²SCAN+rVV10": -1.9, "HSE06-D3(BJ)": -2.6, "rev-vdW-DF2": -0.3, "RPBE": 1.0, "ωB97M-V": -3.0}, "spread_in_decades": 2.7}, {"celsius": 300, "log10_per_second": {"r²SCAN+rVV10": 0.8, "HSE06-D3(BJ)": 0.2, "rev-vdW-DF2": 2.2, "RPBE": 3.3, "ωB97M-V": -0.1}, "spread_in_decades": 2.3}, {"celsius": 400, "log10_per_second": {"r²SCAN+rVV10": 2.7, "HSE06-D3(BJ)": 2.2, "rev-vdW-DF2": 3.9, "RPBE": 4.8, "ωB97M-V": 2.0}, "spread_in_decades": 1.9}]}]}, "states": {"about": "All of these are r²SCAN+rVV10's, unless a key names another method. An atom's number is its place in the cell, and a bonded neighbour is any atom within about 1.3 times the sum of the covalent radii, which at a saddle can be a mere contact. Energies count from the surface before the step, with any arriving gas far away. An imaginary wavenumber is from DFT's curvature along a direction that the optimiser's model gave, so its size is a lower limit. Stiff vibrations are the harmonic ones above 1300 cm⁻¹, of the atoms around the reacting bonds alone. A slab's gap and edges are those of the whole thin slab at its k-points, surface states and underside included, so they aren't the material's own. Where a molecule has no bound empty level, its LUMO is a state of its box. The dipole is the whole cell's, and is positive where its positive end is on top.", "in_order": [{"state": "the surface before the step", "is": "a minimum", "energy_eV": 0.0, "lengths_Å": {"H124–Cl127": 3.89, "O121–H124": 0.96, "Hf102–Cl127": 2.73, "Hf126–Cl127": 2.58}, "stiff_vibrations_per_cm": [3818], "bonded_neighbours_Å": {"Hf102": "O81 2.06, O114 2.08, O104 2.10, O110 2.11, O96 2.25, O90 2.29, Cl127 2.73", "O121": "H124 0.96, Hf126 2.05, Hf98 2.15", "H124": "O121 0.96", "Hf126": "O116 1.99, O121 2.05, O96 2.22, Cl128 2.35, Cl129 2.50, Cl127 2.58", "Cl127": "Hf126 2.58, Hf102 2.73"}, "bader_charges_e": {"Hf102": 2.72, "O121": -1.29, "H124": 0.62, "Hf126": 2.58, "Cl127": -0.7}, "gap_eV": {"r²SCAN+rVV10": 4.51, "HSE06-D3(BJ)": 5.58}, "band_edges_from_the_vacuum_eV": {"r²SCAN+rVV10": {"highest_filled": -7.71, "lowest_empty": -3.21}, "HSE06-D3(BJ)": {"highest_filled": -8.43, "lowest_empty": -2.85}}, "dipole_e_Å": -0.51}, {"state": "the path's start", "is": "a minimum", "energy_eV": 0.0, "lengths_Å": {"H124–Cl127": 3.89, "O121–H124": 0.96, "Hf102–Cl127": 2.73, "Hf126–Cl127": 2.58}}, {"state": "the saddle", "is": "a saddle", "energy_eV": 1.55, "lengths_Å": {"H124–Cl127": 1.31, "O121–H124": 2.09, "Hf102–Cl127": 3.17, "Hf126–Cl127": 2.91}, "angles_deg": {"O121–H124–Cl127": 121, "Hf102–Cl127–H124": 80, "Hf126–Cl127–H124": 75}, "imaginary_wavenumber_per_cm": 279, "stiff_vibrations_per_cm": [2654], "bonded_neighbours_Å": {"Hf102": "O81 1.98, O114 2.07, O104 2.10, O110 2.12, O96 2.23, O90 2.26", "O121": "Hf126 1.92, Hf98 2.02", "H124": "Cl127 1.31", "Hf126": "O121 1.92, O116 1.95, O96 2.36, Cl128 2.35, Cl129 2.52, Cl127 2.91", "Cl127": "H124 1.31, Hf126 2.91"}, "bader_charges_e": {"Hf102": 2.69, "O121": -1.26, "H124": 0.4, "Hf126": 2.53, "Cl127": -0.37}, "gap_eV": {"r²SCAN+rVV10": 4.76, "HSE06-D3(BJ)": 5.86}, "dipole_e_Å": -0.39}, {"state": "the path's end", "is": "a minimum", "energy_eV": 1.53, "lengths_Å": {"H124–Cl127": 1.3, "O121–H124": 2.7, "Hf102–Cl127": 3.1, "Hf126–Cl127": 2.98}, "stiff_vibrations_per_cm": [2724], "bonded_neighbours_Å": {"Hf102": "O81 1.98, O114 2.07, O104 2.11, O110 2.12, O96 2.23, O90 2.25, Cl127 3.10", "O121": "Hf126 1.90, Hf98 2.00", "H124": "Cl127 1.30", "Hf126": "O121 1.90, O116 1.95, O96 2.36, Cl128 2.35, Cl129 2.52, Cl127 2.98", "Cl127": "H124 1.30, Hf126 2.98, Hf102 3.10"}, "bader_charges_e": {"Hf102": 2.69, "O121": -1.24, "H124": 0.38, "Hf126": 2.53, "Cl127": -0.35}, "gap_eV": {"r²SCAN+rVV10": 4.73, "HSE06-D3(BJ)": 5.83}, "dipole_e_Å": -0.41}, {"state": "the surface after the step", "is": "a minimum", "bonded_neighbours_Å": {"Hf102": "O81 1.97, O114 2.09, O104 2.10, O96 2.15, O110 2.16, O90 2.25", "O121": "Hf126 1.87, Hf98 2.05", "Hf126": "O121 1.87, O116 1.92, Cl128 2.35, Cl129 2.39"}, "bader_charges_e": {"Hf102": 2.69, "O121": -1.24, "Hf126": 2.49}, "gap_eV": {"r²SCAN+rVV10": 4.83, "HSE06-D3(BJ)": 5.94}, "band_edges_from_the_vacuum_eV": {"r²SCAN+rVV10": {"highest_filled": -7.3, "lowest_empty": -2.47}, "HSE06-D3(BJ)": {"highest_filled": -8.01, "lowest_empty": -2.07}}, "dipole_e_Å": -0.22, "other_bonds_since_the_reactants": "O96–Hf126 parted"}, {"state": "the leaving gas", "is": "a molecule of HCl", "lengths_Å": {"H124–Cl127": 1.28}, "stiff_vibrations_per_cm": [2972], "bonded_neighbours_Å": {"H124": "Cl127 1.28", "Cl127": "H124 1.28"}, "bader_charges_e": {"H124": 0.29, "Cl127": -0.29}, "homo_lumo_gap_eV": {"r²SCAN+rVV10": 7.77, "HSE06-D3(BJ)": 8.29}}]}, "structures": {"about": "Positions in Å of the reacting groups and the atoms that hold them, with the vacuum along +z. The slab is periodic in its plane, so two bonded atoms may be printed a cell apart. The minima and saddles are r²SCAN+rVV10's.", "the path's start": "O81 4.56 2.92 12.94; O90 2.42 3.70 14.11; O96 5.70 1.39 15.27; Hf98 7.68 1.98 14.71; Hf102 4.50 3.27 14.97; O104 6.54 3.77 14.86; O110 4.07 5.28 15.40; O114 3.26 1.64 15.36; O116 6.11 -0.92 16.15; O121 7.69 1.77 16.84; H124 8.55 1.65 17.25; Hf126 6.03 0.69 17.34; Cl127 4.93 3.00 17.65; Cl128 7.06 0.00 19.34; Cl129 3.69 -0.15 17.69", "the saddle": "O81 4.57 2.93 12.90; O90 2.43 3.70 14.07; O96 5.64 1.38 15.25; Hf98 7.69 1.96 14.81; Hf102 4.49 3.25 14.86; O104 6.53 3.77 14.95; O110 4.07 5.25 15.41; O114 3.23 1.70 15.42; O116 6.19 -0.99 16.13; O121 7.65 1.77 16.81; H124 6.46 3.38 17.41; Hf126 6.29 0.52 17.35; Cl127 5.27 3.19 17.93; Cl128 7.12 -0.27 19.40; Cl129 3.85 0.04 17.73", "the path's end": "O81 4.57 2.94 12.90; O90 2.43 3.70 14.06; O96 5.64 1.38 15.25; Hf98 7.69 1.96 14.81; Hf102 4.49 3.24 14.86; O104 6.53 3.78 14.99; O110 4.07 5.25 15.41; O114 3.23 1.70 15.41; O116 6.17 -0.99 16.13; O121 7.69 1.70 16.80; H124 6.16 3.89 17.26; Hf126 6.30 0.53 17.35; Cl127 5.20 3.25 17.87; Cl128 7.08 -0.24 19.42; Cl129 3.84 0.09 17.74"}, "run_times": ["search for the lowest product with the learned potential PET-MAD and D3(BJ), 2 runs (129 to 131 atoms): 494 to 595 s each on 16 vCPUs (AMD EPYC).", "first guesses at the step's saddles with the learned potential PET-MAD and D3(BJ), 2 runs (129 to 131 atoms): 490 to 587 s each on 16 vCPUs (AMD EPYC, Intel Xeon).", "relaxations with a learned potential, and not DFT, 2 runs (127 to 129 atoms): 21 to 31 s each on one shared H100.", "checks of the proposed structures with the learned potential PET-MAD and D3(BJ), 3 runs (129 to 131 atoms): 30 to 96 s each on 8 vCPUs (AMD EPYC).", "r²SCAN+rVV10 relaxation in our DFT code, with the learned potential PET-MAD choosing the steps, 12 runs (126 to 129 atoms): 44 to 111 s each on 16 vCPUs (AMD EPYC).", "r²SCAN+rVV10 single point in our DFT code, with a search for lower electronic states, 16 runs (126 to 129 atoms): 99 to 176 s each on 16 vCPUs (AMD EPYC, Intel Xeon).", "r²SCAN+rVV10 relaxation of a molecule in our DFT code, with the learned potential PET-MAD choosing the steps, 2 runs (2 to 5 atoms): 17 to 18 s each on 8 vCPUs (AMD EPYC).", "r²SCAN+rVV10 single point of a molecule in our DFT code, with a search for lower electronic states, 2 runs (2 to 5 atoms): 23 to 31 s each on 8 vCPUs (AMD EPYC).", "relaxations with the learned potential PET-MAD and D3(BJ), 2 runs (127 to 129 atoms): 49 to 111 s each on 16 vCPUs (AMD EPYC, Intel Xeon).", "search for the step's paths with the learned potential PET-MAD and D3(BJ) (129 atoms): 3,767 s on 16 vCPUs (AMD EPYC).", "searches for saddles and their ends with a learned potential, and not DFT, 3 runs (129 atoms): 26 to 204 s each on one shared H100.", "turning groups about their bonds, with no energies: 2 s on 4 vCPUs (AMD EPYC).", "r²SCAN+rVV10 search for saddles and their ends in our DFT code, with the learned potential PET-MAD choosing the steps (129 atoms): 934 s on 16 vCPUs (AMD EPYC).", "rev-vdW-DF2 single point in our DFT code, with a search for lower electronic states, 2 runs (127 to 129 atoms): 66 to 75 s each on 16 vCPUs (AMD EPYC).", "RPBE single point in our DFT code, with a search for lower electronic states, 2 runs (127 to 129 atoms): 57 to 62 s each on 16 vCPUs (AMD EPYC).", "HSE06-D3(BJ) single point in our DFT code, with a search for lower electronic states (127 atoms): 27 s on one H100.", "ωB97M-V single point in our DFT code, with a search for lower electronic states (127 atoms): 61 s on one H100.", "rev-vdW-DF2 single point of a molecule in our DFT code, with a search for lower electronic states (2 atoms): 16 s on 8 vCPUs (AMD EPYC).", "RPBE single point of a molecule in our DFT code, with a search for lower electronic states (2 atoms): 9 s on 8 vCPUs (AMD EPYC).", "HSE06-D3(BJ) single point of a molecule in our DFT code, with a search for lower electronic states (2 atoms): 15 s on 8 vCPUs (AMD EPYC).", "ωB97M-V single point of a molecule in our DFT code, with a search for lower electronic states (2 atoms): 45 s on 8 vCPUs (AMD EPYC).", "HSE06-D3(BJ) single point in our DFT code, with a search for lower electronic states (129 atoms): 20 s on one H200.", "ωB97M-V single point in our DFT code, with a search for lower electronic states (129 atoms): 50 s on one H200.", "rev-vdW-DF2 single points on 3 structures in our DFT code, with a search for lower electronic states (129 atoms): 217 s on 16 vCPUs (AMD EPYC).", "RPBE single points on 3 structures in our DFT code, with a search for lower electronic states (129 atoms): 239 s on 16 vCPUs (Intel Xeon).", "HSE06-D3(BJ) single points on 3 structures in our DFT code, with a search for lower electronic states (129 atoms): 57 s on one H200.", "ωB97M-V single points on 3 structures in our DFT code, with a search for lower electronic states (129 atoms): 143 s on one H200.", "r²SCAN+rVV10 force constants by finite differences in our DFT code, 4 runs (127 to 129 atoms): 663 to 803 s each on 16 vCPUs (AMD EPYC).", "r²SCAN+rVV10 force constants by finite differences in our DFT code (2 atoms): 44 s on 8 vCPUs (AMD EPYC)."]}